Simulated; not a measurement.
{"formula": "Gd2Zn2SbAsO2", "space_group": "P4mm", "property": "relaxed structure and formation energy", "method": {"name": "r²SCAN", "program": "dft", "known_error": "On compounds other than oxides and halides in our tests, it missed measured formation enthalpies by 0.06 eV per atom and volumes by 1.6% on average. Its competing phases and elements may have used any of our builds. Put on one zero, their energies agreed within 0.13 meV per atom in nine of ten, but about one magnetic run in fifty ended in another state."}, "notes": ["A learned potential took the relaxation's first steps, and DFT finished it. No distortion of lower symmetry was looked for, except any that an order of spins or orbitals brings, so the crystal may be unstable against one.", "The values with spin–orbit coupling rest on a further run, with no atom moved and the spins started along c. All the others leave it out.", "The hull is built from a list of measured and predicted phases of these elements, in the same method. Most of those were relaxed by a learned potential and then loosely by DFT, which in a few left the potential's cell as it was.", "A label such as Gd1 counts that element's sites, in the structure's order.", "Our list of phases has no other structure of this formula, so none was compared.", "With spin–orbit coupling a gap in r²SCAN is usually too narrow, so it needn't be nearer the real one than the gap without.", "r²SCAN can choose the wrong magnetic order, or give one to a crystal that really has none."], "caution": "Some of these results are doubtful; see the notes after them.", "values": {"formation_energy_eV_per_atom": -1.913, "energy_above_hull_meV_per_atom": 7, "cohesive_energy_eV_per_atom": 4.67, "band_gap_eV": 0.83, "gap_is_direct": false, "least_direct_gap_eV": 0.86, "density_g_per_cm3": 7.48, "volume_Å3_per_atom": 18.69, "magnetic_order": "ferrimagnetic", "kind_of_order_is_decided_in_this_method": false, "net_moment_μB_per_formula_unit": 0.0, "formation_energy_with_spin_orbit_eV_per_atom": -1.912, "band_gap_with_spin_orbit_eV": 0.67, "dimensions_of_bonding": 3, "is_polar": true, "nearest_neighbours_Å": {"Gd–O": 2.29, "Zn–As": 2.56, "Zn–Sb": 2.69}, "neighbours": {"Gd1": "4 O at 2.30 Å, 4 As at 3.34 Å and 4 Gd at 3.60 Å", "Gd2": "4 O at 2.29 Å, 4 Sb at 3.44 Å and 4 Gd at 3.60 Å", "Zn": "2 As at 2.56 Å, 2 Sb at 2.69 Å and 4 Zn at 2.85 Å", "Sb": "4 Zn at 2.69 Å and 4 Gd at 3.44 Å [1 more Gd at 4.11 Å]", "As": "4 Zn at 2.56 Å and 4 Gd at 3.34 Å", "O": "4 Gd (2 at 2.29 and 2 at 2.30 Å)"}, "shortest_distances_of_other_pairs_Å": {"Gd–Zn": 3.87}, "lowest_mixture_of_other_formulas": [{"formula": "GdZnAsO", "space_group": "P4/nmm", "share_of_atoms": 0.5, "formation_energy_eV_per_atom": -2.002, "structure_is_from": "the Materials Project"}, {"formula": "GdZnSbO", "space_group": "P4/nmm", "share_of_atoms": 0.5, "formation_energy_eV_per_atom": -1.838, "structure_is_by_analogy": true}], "energy_above_that_mixture_meV_per_atom": 7}, "structure": {"cell": {"a": 4.032, "c": 9.197}, "sites": [["Gd", "1a", 0, 0, 0], ["Gd", "1b", 0.5, 0.5, 0.2382], ["Zn", "2c", 0.5, 0, 0.6411], ["Sb", "1a", 0, 0, 0.4474], ["As", "1b", 0.5, 0.5, 0.8118], ["O", "2c", 0.5, 0, 0.1196]], "relaxed_in": "r²SCAN", "before_relaxation": {"source": "a calculated one from the Open Quantum Materials Database", "space_group": "P4mm", "cell": {"a": 4.027, "c": 9.135}, "sites": [["Gd", "1a", 0, 0, 0], ["Gd", "1b", 0.5, 0.5, 0.2384], ["Zn", "2c", 0.5, 0, 0.6417], ["Sb", "1a", 0, 0, 0.4438], ["As", "1b", 0.5, 0.5, 0.8163], ["O", "2c", 0.5, 0, 0.1199]]}}, "notes_on_the_results": {"notes": ["Through its 4 As and 4 O, Gd1 shares faces with 4 Gd, edges with 4 Gd, and corners with 4 Gd. Through its 4 O, Gd2 shares edges with 4 Gd, and corners with 4 Gd (Gd–O–Gd 123°). That count leaves out Zn and Sb.", "The formation energy is relative to ferromagnetic hcp Gd, hcp Zn, rhombohedral Sb, black As (not its usual form) and O₂ molecules.", "The magnetic order is undecided, since the lowest states are too close to rank with confidence. Its opposed Gd moments are equal, as in an antiferromagnet, and it counts as ferrimagnetic only because no symmetry relates their sites.", "The band gap runs from the top of the valence bands at a point near k = (0.21, 0, 0) in the spin of the positive moments to the bottom of the conduction bands at Γ in the other. The least direct gap within one spin lies at Γ. Here k is in the reciprocal axes of the conventional cell.", "Without spin–orbit coupling, a narrow gap in r²SCAN of a compound of Sb, Te, Hg or Tl can be too wide as well as too narrow."]}, "run_times": {"relaxation_and_ground_state": ["The learned potential PET-OMat, first guess at the structure, which DFT may not use (8 atoms): 9 s on 4 vCPUs (AMD EPYC).", "r²SCAN single point, 9 runs (spin-polarised): from 26 s (8 atoms, 128 k-points, light settings) to 98 s (16 atoms, 128 k-points) on 4 vCPUs (Intel Xeon), summing to 6.4 min.", "r²SCAN single point, 3 runs (spin-polarised, light settings): from 6 s to 24 s (both of those: 32 atoms, 32 k-points) on 16 vCPUs, summing to 46 s.", "r²SCAN relaxation (8 atoms, 128 k-points, spin-polarised, 6 steps): 54 s on 4 vCPUs (Intel Xeon).", "r²SCAN single point with band energies (8 atoms, 256 k-points, bands at 103 k-points, spin-polarised): 33 s on 16 vCPUs (Intel Xeon).", "r²SCAN single point with band energies, 4 runs (8 atoms, spin-polarised): from 27 s (72 k-points, bands at 13 k-points) to 56 s (256 k-points, bands at 26 k-points) on 4 vCPUs (Intel Xeon), summing to 2.5 min.", "r²SCAN+SOC single point with band energies (8 atoms, 72 k-points, bands at 13 k-points): 50 s on 4 vCPUs (Intel Xeon).", "r²SCAN+SOC single point with band energies (8 atoms, 72 k-points, with a search for the band edges over many further k-points): 24 s on 16 vCPUs (Intel Xeon).", "Together these used 71 vCPU-minutes."]}}